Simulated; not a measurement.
{"formula": "V2Rh3Ir3", "space_group": "Pmmm", "property": "relaxed structure and formation energy", "method": {"name": "r²SCAN", "program": "dft", "known_error": "On alloys and other crystals with few anions or none in our tests, it missed measured formation enthalpies by 0.05 eV per atom and volumes by 1.5% on average. Its competing phases and elements may have used any of our builds. Put on one zero, their energies agreed within 0.13 meV per atom in nine of ten, but about one magnetic run in fifty ended in another state."}, "notes": ["A learned potential took the relaxation's first steps, and DFT finished it. No distortion of lower symmetry was looked for, except any that an order of spins or orbitals brings, so the crystal may be unstable against one.", "The values with spin–orbit coupling rest on a further run, with no atom moved. All the others leave it out.", "The hull is built from a list of measured and predicted phases of these elements, in the same method. Most of those were relaxed by a learned potential and then loosely by DFT, which in a few left the potential's cell as it was.", "In our tests the cohesive energies of 22 transition metals missed by 0.4 eV per atom on average, and a compound carries its elements' errors in proportion.", "The states at the Fermi level are averaged over about 0.1 eV.", "A label such as Rh1 counts that element's sites, in the structure's order.", "The formation energy is relative to bcc V, fcc Rh and fcc Ir.", "Our list of phases has no other structure of this formula, so none was compared."], "values": {"formation_energy_eV_per_atom": -0.481, "energy_above_hull_meV_per_atom": 8, "cohesive_energy_eV_per_atom": 6.36, "band_gap_eV": 0.0, "states_at_fermi_level_per_eV_per_atom": 0.45, "unenhanced_sommerfeld_coefficient_mJ_per_K2_per_mol_of_atoms": 1.06, "density_g_per_cm3": 15.04, "volume_Å3_per_atom": 13.62, "magnetic_order": "none", "formation_energy_with_spin_orbit_eV_per_atom": -0.483, "band_gap_with_spin_orbit_eV": 0.0, "states_at_fermi_level_with_spin_orbit_per_eV_per_atom": 0.46, "dimensions_of_bonding": 3, "is_polar": false, "nearest_neighbours_Å": {"Rh–Rh": 2.67, "V–Ir": 2.67, "Rh–Ir": 2.68}, "neighbours": {"V": "6 Ir (4 at 2.67 and 2 at 2.68 Å) and 6 Rh (2 at 2.68 and 4 at 2.69 Å) [cuboctahedron]", "Rh1": "4 Rh at 2.67 Å, 4 V at 2.68 Å and 4 Ir at 2.69 Å [cuboctahedron]", "Rh2": "2 Rh at 2.67 Å, 6 Ir at 2.68 Å and 4 V at 2.69 Å [cuboctahedron]", "Ir1": "4 V at 2.67 Å and 8 Rh (4 at 2.68 and 4 at 2.69 Å) [cuboctahedron]", "Ir2": "4 V at 2.67 Å, 4 Rh at 2.68 Å and 4 Ir at 2.69 Å [cuboctahedron]", "Ir3": "4 Rh at 2.68 Å, 4 V at 2.68 Å and 4 Ir at 2.69 Å [cuboctahedron]"}, "shortest_distances_of_other_pairs_Å": {"V–V": 3.77}, "lowest_mixture_of_other_formulas": [{"formula": "VIr3", "space_group": "P6_3/mmc", "share_of_atoms": 0.5, "formation_energy_eV_per_atom": -0.554, "structure_is_from": "the Materials Project"}, {"formula": "VRh3", "space_group": "P6_3/mmc", "share_of_atoms": 0.5, "formation_energy_eV_per_atom": -0.424, "structure_is_from": "the Materials Project"}], "energy_above_that_mixture_meV_per_atom": 8}, "structure": {"cell": {"a": 3.79, "b": 3.814, "c": 7.539}, "sites": [["V", "2q", 0, 0, 0.2499], ["Rh", "1e", 0, 0.5, 0], ["Rh", "2t", 0.5, 0.5, 0.2495], ["Ir", "1b", 0.5, 0, 0], ["Ir", "1d", 0.5, 0, 0.5], ["Ir", "1g", 0, 0.5, 0.5]], "relaxed_in": "r²SCAN", "before_relaxation": {"source": "a calculated one from the Alexandria database", "space_group": "Pmmm", "cell": {"a": 3.821, "b": 3.839, "c": 7.625}, "sites": [["V", "2q", 0, 0, 0.25], ["Rh", "1e", 0, 0.5, 0], ["Rh", "2t", 0.5, 0.5, 0.2497], ["Ir", "1b", 0.5, 0, 0], ["Ir", "1d", 0.5, 0, 0.5], ["Ir", "1g", 0, 0.5, 0.5]]}}, "notes_on_the_results": {"notes": ["The VIr₃ in the mixture lies 19 meV per atom below a measured form, which is in space group Pm-3m (COD 1538096).", "The VRh₃ in the mixture lies 9 meV per atom below a measured form, which is in space group Pm-3m (COD 1523066).", "No lower state came from starting with parallel or opposed spins."]}, "run_times": {"relaxation_and_ground_state": ["The learned potential PET-OMat, first guess at the structure, which DFT may not use (8 atoms): 9 s on 4 vCPUs (AMD EPYC).", "r²SCAN single point, 10 runs (8 atoms): from 14 s (72 k-points, spin-polarised) to 54 s (294 k-points, spin-polarised, light settings) on 4 vCPUs (Intel Xeon), summing to 4.8 min.", "r²SCAN single point, 4 runs (16 atoms, spin-polarised, light settings): from 7 s to 14 s (both of those: 160 k-points) on 16 vCPUs, summing to 39 s.", "r²SCAN relaxation (8 atoms, 392 k-points, 5 steps): 12 s on 16 vCPUs (Intel Xeon).", "r²SCAN single point with band energies (8 atoms, 450 k-points, bands at 304 k-points): 9 s on 16 vCPUs (Intel Xeon).", "r²SCAN single point with density of states (8 atoms, 160 k-points, 1,280-point k-mesh for the density of states): 34 s on 4 vCPUs (Intel Xeon).", "r²SCAN+SOC single point with density of states (8 atoms, 160 k-points, 1,280-point k-mesh for the density of states): 23 s on 16 vCPUs (Intel Xeon).", "Together these used 44 vCPU-minutes."]}}